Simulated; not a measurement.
{"formula": "BaCu2V2O8", "space_group": "I-42d", "property": "magnetic ground state among collinear orders", "method": {"name": "r²SCAN", "program": "dft", "known_error": "On insulators without a U in our tests, it told rightly whether a magnet has a net moment or is an antiferromagnet in 124 of 135, missed measured ordered moments by 0.4 μB on average, and gave an order to 9 of 22 that really have none. Its competing phases and elements may have used one too. Put on one zero, their energies agreed within 0.13 meV per atom in nine of ten, but about one magnetic run in fifty ended in another state."}, "notes": ["The moments are spins alone, and a site's is that within a sphere whose radius is about 0.4 of its atom's shortest bond.", "A label such as O2 counts that element's sites, in the structure's order."], "caution": "Some of these results are doubtful; see the notes after them.", "values": {"magnetic_order": "antiferromagnetic", "kind_of_order_is_decided_in_this_method": true, "net_moment_μB_per_formula_unit": 0.0, "site_moments_μB": {"Cu": [0.66, -0.66], "O2": [0.05, -0.05], "O3": [0.05, -0.05], "O4": [0.11, -0.11]}, "list_of_orders": [{"order": "spins opposed in none of the Cu–Cu pairs at 2.86 Å, all at 3.05 Å, half at 5.19 Å and none at 6.06 Å", "energy_meV_per_magnetic_atom": -22}, {"order": "the ground state's order (spins opposed in none of the Cu–Cu pairs at 2.86 Å, all at 3.05 Å, half at 5.19 Å and all at 6.06 Å)", "energy_meV_per_magnetic_atom": -22}, {"order": "spins opposed in half of the Cu–Cu pairs at 2.86 Å, all at 3.05 Å, half at 5.19 Å and half at 6.06 Å", "energy_meV_per_magnetic_atom": -21}, {"order": "spins opposed in all of the Cu–Cu pairs at 2.86 Å, all at 3.05 Å, none at 5.19 Å and none at 6.06 Å", "energy_meV_per_magnetic_atom": -19.4}, {"order": "parallel spins", "energy_meV_per_magnetic_atom": 0}]}, "structure": {"cell": {"a": 12.83, "c": 8.095}, "sites": [["Ba", "4a", 0, 0, 0], ["Ba", "4b", 0, 0, 0.5], ["Cu", "16e", 0.1575, 0.176, 0.2568], ["V", "8d", 0.4481, 0.25, 0.125], ["V", "8d", 0.9016, 0.25, 0.125], ["O", "16e", 0.021, 0.663, 0.0321], ["O", "16e", 0.0244, 0.6594, 0.5245], ["O", "16e", 0.1285, 0.1832, 0.4887], ["O", "16e", 0.1728, 0.6768, 0.269]], "relaxed_in": "r²SCAN", "starting_structure": "a measured one from the Crystallography Open Database"}, "ground_state": {"method": "r²SCAN", "program": "dft", "energy_above_hull_meV_per_atom": 1}, "notes_on_the_results": {"notes": ["By their coarse meshes of k-points, the list's energies can be several meV off.", "Spins are parallel out to 2.86 Å, and opposed in all of the Cu–Cu pairs at 3.05 Å.", "This is the lowest state found from 32 collinear starts. The list's distances and energies, per Cu, are from rougher runs with fewer k-points, on the structure relaxed from parallel spins. With the full k-points, and relaxed only where that promised a gain, this state lies 22 meV per Cu below parallel spins. Relaxing this order promised next to no gain, so its structure is the one to which the parallel start relaxed. The list leaves out further states, from −18.9 up.", "Without a U, the gap in r²SCAN of a compound with moments on an open d shell can be several times too narrow."]}}